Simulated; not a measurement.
{"formula": "RbTlGa2F8", "space_group": "I-4", "property": "relaxed structure and formation energy", "method": {"name": "r²SCAN", "program": "our DFT code", "known_error": "On oxides and halides in our tests, it missed measured formation enthalpies by 0.07 eV per atom and volumes by 1% on average. Its competing phases and elements may have used any of our builds. Put on one zero, their energies agreed within 0.13 meV per atom in nine of ten, but about one magnetic run in fifty ended in another state."}, "notes": ["A learned potential took the relaxation's first steps, and DFT finished it. No distortion of lower symmetry was looked for, except any that an order of spins or orbitals brings, so the crystal may be unstable against one.", "The values with spin–orbit coupling rest on a further run, with no atom moved. All the others leave it out. In our tests on six compounds, our DFT code and VASP differed by 0.01 eV per atom on average in the coupling's effect on the formation energy.", "The hull is built from a list of measured and predicted phases of these elements, in the same method. Most of those were relaxed by a learned potential and then loosely by DFT, which in a few left the potential's cell as it was.", "Without spin–orbit coupling, which lowers free atoms of Tl, Pb, Bi and Po, the cohesive energy is too high.", "A label such as Ga1 counts that element's sites, in the structure's order.", "The formation energy is relative to bcc Rb, hcp Tl, α-Ga and F₂ molecules.", "Our list of phases has no other structure of this formula, so none was compared.", "Without spin–orbit coupling, the gap in r²SCAN of a halide of Tl or Pb is typically about 10% too narrow.", "With spin–orbit coupling a gap in r²SCAN is usually too narrow, so it needn't be nearer the real one than the gap without."], "structure": {"cell": {"a": 5.837, "c": 12.273}, "sites": [["Rb", "2a", 0, 0, 0], ["Tl", "2c", 0, 0.5, 0.25], ["Ga", "2b", 0, 0, 0.5], ["Ga", "2d", 0, 0.5, 0.75], ["F", "8g", 0.1442, 0.2095, 0.4194], ["F", "8g", 0.145, 0.7078, 0.8312]], "relaxed_in": "r²SCAN", "before_relaxation": {"source": "a calculated one from the Alexandria database", "space_group": "I-4", "cell": {"a": 5.93, "c": 12.778}, "sites": [["Rb", "2a", 0, 0, 0], ["Tl", "2c", 0, 0.5, 0.25], ["Ga", "2b", 0, 0, 0.5], ["Ga", "2d", 0, 0.5, 0.75], ["F", "8g", 0.1355, 0.2153, 0.4222], ["F", "8g", 0.1363, 0.7135, 0.8285]]}}, "values": {"formation_energy_eV_per_atom": -2.756, "energy_above_hull_meV_per_atom": 74, "cohesive_energy_eV_per_atom": 4.05, "band_gap_eV": 5.42, "gap_is_direct": false, "least_direct_gap_eV": 5.52, "density_g_per_cm3": 4.62, "volume_Å3_per_atom": 17.42, "magnetic_order": "none", "formation_energy_with_spin_orbit_eV_per_atom": -2.738, "band_gap_with_spin_orbit_eV": 5.29, "least_direct_gap_with_spin_orbit_eV": 5.37, "dimensions_of_bonding": 3, "is_polar": false, "nearest_neighbours_Å": {"Ga–F": 1.78, "Rb–F": 2.81, "Tl–F": 2.81}, "neighbours": {"Rb": "8 F (4 at 2.81 and 4 at 2.86 Å) [distorted RbF₈ triangular dodecahedron]", "Tl": "8 F (4 at 2.81 and 4 at 2.86 Å) [distorted TlF₈ triangular dodecahedron]", "Ga1": "4 F at 1.78 Å [GaF₄ tetrahedron]", "Ga2": "4 F at 1.78 Å [GaF₄ tetrahedron]", "F1": "1 Ga at 1.78 Å, 1 Tl at 2.81 Å and 1 Rb at 2.86 Å", "F2": "1 Ga at 1.78 Å, 1 Rb at 2.81 Å and 1 Tl at 2.86 Å"}, "lowest_mixture_of_other_formulas": [{"formula": "RbGaF4", "space_group": "Pmmn", "share_of_atoms": 0.5, "formation_energy_eV_per_atom": -3.024, "structure_is_by_analogy": true}, {"formula": "TlGaF4", "space_group": "C2/c", "share_of_atoms": 0.5, "formation_energy_eV_per_atom": -2.636, "structure_is_by_analogy": true}], "energy_above_that_mixture_meV_per_atom": 74}, "notes_on_the_results": {"notes": ["Through its 8 F, Tl shares corners with 8 Ga. Through its 4 F, each Ga shares corners with 4 Tl. That count leaves out Rb.", "No moments survive from a start with parallel spins.", "The band gap is indirect, from a point near k = (0.02, 0.59, 0) to the zone-boundary point k = (0, 0, 1). The least direct gap lies at the zone-boundary point k = (0, 0, 1). Here k is in the reciprocal axes of the conventional cell."]}, "run_times": {"relaxation_and_ground_state": ["The learned potential PET-MAD, first guess at the structure, which DFT may not use (12 atoms): 10 s on 4 vCPUs (AMD EPYC).", "Our DFT code, r²SCAN single point, 2 runs (12 atoms): 7 s (32 k-points) and 20 s (4×4×4 k-mesh, spin-polarised) on 4 vCPUs (Intel Xeon).", "Our DFT code, r²SCAN relaxation (12 atoms, 4×4×4 k-mesh, 6 steps): 13 s on 4 vCPUs (AMD EPYC).", "Our DFT code, r²SCAN relaxation (12 atoms, 200 k-points, 2 steps): 9 s on 16 vCPUs (Intel Xeon).", "Our DFT code, r²SCAN single point with band energies, 2 runs (12 atoms, 4×4×4 k-mesh): 14 s (bands at 63 k-points) and 18 s (bands at 43 k-points) on 4 vCPUs.", "Our DFT code, r²SCAN+SOC single point with band energies, 2 runs (12 atoms, 32 k-points): 9 s (with a search for the band edges over many further k-points) and 11 s (bands at 9 k-points) on 16 vCPUs (Intel Xeon).", "Together these used 13 vCPU-minutes."]}}